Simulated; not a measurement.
{"formula": "Na3NdEr2S6", "space_group": "C2/m", "property": "electric field gradients and quadrupole couplings", "method": {"name": "r²SCAN", "program": "our DFT code", "known_error": "In our tests on 74 crystals, 83 quadrupole couplings of various elements lay typically 10% from the measured ones, and within 25% four times in five, though small ones can be far off."}, "notes": ["The gradients are for atoms at rest. Vzz is the tensor's principal value of largest size. A coupling is the size of eQVzz/h, for the isotope's tabulated quadrupole moment Q (Stone, IAEA, INDC(NDS)-0833, 2021). A site's number counts its element's sites in the structure's order.", "Any hyperfine field from the 4f moments of Nd and Er is left out.", "The remaining notes are on the crystal's structure and ground state.", "Nd and Er are calculated as trivalent, with their 4f electrons held in the core, so those moments and levels are left out. Their PAW files are pslibrary's, regenerated with an added f projector that was set by agreement with VASP.", "The gap in r²SCAN is usually too narrow, but the 4f levels that are left out, above all Pr's and Tb's, can really lie inside a wide gap, and make the real one narrower still."], "caution": "Some of these results are doubtful; see the notes after them.", "values": {"sites": {"Na1": {"Vzz_1e21_V_per_m2": -0.37, "asymmetry": 0.14, "Vzz_axis": "towards a neighbouring S", "isotope": "23Na", "quadrupole_coupling_size_MHz": 0.934, "highest_NQR_line_MHz": 0.468}, "Na2": {"Vzz_1e21_V_per_m2": -0.197, "asymmetry": 0.88, "Vzz_axis": "at 43° to its shortest bond (to S)", "isotope": "23Na", "quadrupole_coupling_size_MHz": 0.496, "highest_NQR_line_MHz": 0.278}, "Nd": {"Vzz_1e21_V_per_m2": null}, "Er": {"Vzz_1e21_V_per_m2": null}, "S1": {"Vzz_1e21_V_per_m2": -0.63, "asymmetry": 0.03, "isotope": "33S", "quadrupole_coupling_size_MHz": 1.05, "highest_NQR_line_MHz": 0.525}, "S2": {"Vzz_1e21_V_per_m2": -0.59, "asymmetry": 0.27, "isotope": "33S", "quadrupole_coupling_size_MHz": 0.989, "highest_NQR_line_MHz": 0.5}}}, "structure": {"cell": {"a": 6.921, "b": 11.991, "c": 7.017, "beta": 109.23}, "sites": [["Na", "2a", 0, 0, 0], ["Na", "4g", 0, 0.334, 0], ["Nd", "2d", 0, 0.5, 0.5], ["Er", "4h", 0, 0.1669, 0.5], ["S", "4i", 0.2321, 0, 0.7298], ["S", "8j", 0.2487, 0.3278, 0.7287]], "relaxed_in": "r²SCAN", "starting_structure": "a calculated one from the Alexandria database"}, "ground_state": {"method": "r²SCAN", "program": "our DFT code", "energy_above_hull_meV_per_atom": 6, "magnetic_order_without_4f_moments": "none"}, "notes_on_the_results": {"notes": ["In 10²¹ V/m², Vzz comes out as +4.77 (asymmetry 0.10) at Nd and +2.19 (asymmetry 0.15) at Er. That isn't given as a value, since the 4f electrons are frozen as a round shell, which leaves out their own gradient.", "Where the asymmetry is near 1, Vzz's sign and axis say little."]}, "run_times": {"this_property": ["Our DFT code, r²SCAN single point with electric field gradients (12 atoms, 160 k-points): 21 s on 4 vCPUs (Intel Xeon)."]}}